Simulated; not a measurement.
{"formula": "NaMgSb", "space_group": "P4/nmm", "property": "electric field gradients and quadrupole couplings", "method": {"name": "r²SCAN+rVV10", "program": "dft", "known_error": "In our tests on 74 crystals, 83 quadrupole couplings of various elements lay typically 10% from the measured ones, and within 25% four times in five, though small ones can be far off."}, "notes": ["The gradients are for atoms at rest. Vzz is the tensor's principal value of largest size. A coupling is the size of eQVzz/h, for the isotope's tabulated quadrupole moment Q (Stone, IAEA, INDC(NDS)-0833, 2021).", "Spin–orbit coupling is left out, which can move the gradients at and beside Sb. In our tests it moved some heavy elements' by next to nothing, and Bi's in Bi₂Se₃ by over half.", "The remaining notes are on the crystal's structure and ground state.", "The gap in r²SCAN+rVV10 is typically 20 to 30% too narrow, by our tests.", "With spin–orbit coupling a gap in r²SCAN+rVV10 is usually too narrow, so it needn't be nearer the real one than the gap without."], "structure": {"origin_choice": 2, "cell": {"a": 4.624, "c": 7.598}, "sites": [["Na", "2c", 0.25, 0.25, 0.3586], ["Mg", "2a", 0.75, 0.25, 0], ["Sb", "2c", 0.25, 0.25, 0.7736]], "relaxed_in": "r²SCAN+rVV10", "starting_structure": "a measured one from the Crystallography Open Database"}, "values": {"sites": {"Na": {"Vzz_1e21_V_per_m2": -0.14, "asymmetry": 0.0, "isotope": "23Na", "quadrupole_coupling_size_MHz": 0.352, "highest_NQR_line_MHz": 0.176}, "Mg": {"Vzz_1e21_V_per_m2": 0.082, "asymmetry": 0.0, "isotope": "25Mg", "quadrupole_coupling_size_MHz": 0.395, "highest_NQR_line_MHz": 0.118}, "Sb": {"Vzz_1e21_V_per_m2": 1.21, "asymmetry": 0.0, "Vzz_axis": "along c (towards a neighbouring Na)", "isotope": "121Sb", "quadrupole_coupling_size_MHz": 15.8, "highest_NQR_line_MHz": 4.75}}}, "ground_state": {"method": "r²SCAN+rVV10", "program": "dft", "energy_above_hull_meV_per_atom": 0, "magnetic_order": "none"}, "notes_on_the_results": {"notes": ["By Löwdin's projections, Sb's p orbital along the axis of Vzz holds 1.63 electrons, and the two across it 1.62 each on average. These counts move charge from anions to cations, so they compare only between sites with like neighbours, and to about 0.03 electron. In our tests an imbalance of under 0.2 electron followed the gradient poorly."]}, "run_times": {"this_property": ["r²SCAN+rVV10 single point with electric field gradients (6 atoms, 256 k-points): 9 s on 4 vCPUs (AMD EPYC).", "r²SCAN+rVV10 single point (6 atoms, 256 k-points): 10 s on 4 vCPUs (AMD EPYC).", "Together these used 76 vCPU-seconds."]}}